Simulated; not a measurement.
{"formula": "Cd3P2", "space_group": "P4_2/nmc", "property": "relaxed structure and ground state", "method": {"name": "vdW-DF3-opt2", "program": "VASP 6.6.1", "in_general": "The crystal is relaxed with density functional theory in VASP, a plane-wave PAW code, using vdW-DF3-opt2, a nonlocal van der Waals functional, with spin. DFT starts from a learned potential's guess (PET-MAD or PET-OMat) where that lies near the starting structure, and from the starting structure too where the guess goes far. A few collinear magnetic orders are tried wherever a moment survives, and the relaxation keeps the starting symmetry unless such an order lowers it. All this is at 0 K, for perfectly ordered crystals, without zero-point energy, spin–orbit coupling or a Hubbard U. VASP gives the energies, forces and stresses, and our own optimiser moves the atoms and the cell, with the stress corrected for the finite cutoff.", "caveats": ["This is the tetragonal Cd₃P₂, of the Zn₃P₂ type. It has also been described as cubic."]}, "structure": {"origin_choice": 2, "cell": {"a": 8.778, "c": 12.328}, "sites": [["Cd", "8g", 0.25, 0.039, 0.1322], ["Cd", "8g", 0.25, 0.5077, 0.4003], ["Cd", "8g", 0.25, 0.5339, 0.8505], ["P", "4c", 0.75, 0.25, 0.0092], ["P", "4d", 0.25, 0.25, 0.4909], ["P", "8f", 0.0078, 0.9922, 0.25]], "relaxed_in": "vdW-DF3-opt2", "starting_structure": "a calculated one from the Materials Project", "before_relaxation": {"space_group": "P4_2/nmc", "origin_choice": 2, "cell": {"a": 8.803, "c": 12.35}, "sites": [["Cd", "8g", 0.25, 0.0389, 0.1323], ["Cd", "8g", 0.25, 0.5069, 0.4002], ["Cd", "8g", 0.25, 0.5353, 0.8505], ["P", "4c", 0.75, 0.25, 0.0078], ["P", "4d", 0.25, 0.25, 0.4909], ["P", "8f", 0.0075, 0.9925, 0.25]]}}, "values": {"volume_Å3_per_atom": 23.75, "density_g_per_cm3": 5.58, "formation_energy_eV_per_atom": -0.033, "band_gap_eV": 0.0, "magnetic_order": "none"}, "notes_on_the_results": {"notes": ["Relaxed Cd₃P₂: space group P4_2/nmc, 40 atoms in the primitive cell, 23.75 Å³ per atom, 5.58 g/cm³", "Neighbours: Cd1 has 4 P (1 at 2.54, 2 at 2.61 and 1 at 3.08 Å) [CdP₄ tetrahedron, uneven bonds, angles 101 to 120°]. Cd2 has 4 P (2 at 2.52 and 2 at 2.82 Å) [CdP₄ tetrahedron, uneven bonds, angles 98 to 121°]. Cd3 has 4 P (1 at 2.57, 2 at 2.61 and 1 at 3.03 Å) [CdP₄ tetrahedron, uneven bonds, angles 99 to 121°]. P1 has 6 Cd (2 at 2.52, 2 at 2.57 and 2 at 3.08 Å). P2 has 6 Cd (2 at 2.52, 2 at 2.54 and 2 at 3.03 Å). P3 has 6 Cd (4 at 2.61 and 2 at 2.82 Å). The shortest Cd–Cd distance is 3.33 Å.", "Formation energy: −0.033 eV per atom, from hcp Cd (space group P6_3/mmc) and black P (space group Cmce; measured enthalpies usually start from red P or else from white P, which lies higher).", "Magnetism: no moments. No lower state came from starting with parallel spins.", "Band gap (vdW-DF3-opt2): none, or under 0.05 eV, as the valence and conduction bands touch or nearly do. The density of states at the Fermi level, averaged over about 0.1 eV, is under 0.02 per eV per atom."]}, "run_times": {"this_calculation": ["The learned potential PET-MAD, first guess at the structure, which DFT may not use (40 atoms): 13 s on 4 vCPUs (AMD EPYC).", "VASP, vdW-DF3-opt2 single point, 4 runs (40 atoms): from 2.6 min (36 k-points, light settings) to 7.5 min (64 k-points) on 32 vCPUs, summing to 20 min.", "The learned potential PET-OMat, finite-difference Hessian to precondition DFT's relaxation (40 atoms): 9 s on 4 vCPUs (Intel Xeon).", "VASP, vdW-DF3-opt2 relaxation (40 atoms, 36 k-points, 3 steps): 9.6 min on 32 vCPUs (AMD EPYC).", "VASP, vdW-DF3-opt2 single point with band energies (40 atoms, 64 k-points, bands at 108 k-points): 30 min on 32 vCPUs (AMD EPYC).", "Together these used 31 vCPU-hours."]}}